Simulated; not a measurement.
{"formula": "NaInWF6", "space_group": "P-31c", "property": "Bader charges", "method": {"name": "r²SCAN+U (U = 3 eV on W), with Bader's analysis of the density", "program": "our DFT code", "known_error": "In our tests on over 100 crystals, our DFT code's and VASP's mean charges of an element differed by 0.01 e in the median, and by about 0.3 e at most, in perchlorates, where our DFT code's match a calculation with all the electrons."}, "notes": ["A Bader charge is not an oxidation state: in a salt it's usually smaller, and in an alloy it also counts how the atoms share the space.", "Our own script averages the atoms' charges, and gives any maximum of the density on a bond between two like atoms of a non-metal or metalloid to those atoms.", "The values leave out spin–orbit coupling.", "The remaining notes are on the crystal's structure and ground state.", "The gap in r²SCAN+U may be too narrow, but a U on Mo or W can also open a gap in a crystal that is really a metal.", "The magnetic orders were compared without spin–orbit coupling, which is strong on W, and can change which is lowest.", "r²SCAN+U can choose the wrong magnetic order, or give one to a crystal that really has none."], "caution": "The crystal's structure or ground state is in some doubt; see the notes after the results.", "structure": {"cell": {"a": 5.741, "c": 11.502}, "sites": [["Na", "2c", "1/3", "2/3", 0.25], ["In", "2b", 0, 0, 0], ["W", "2d", "2/3", "1/3", 0.25], ["F", "12i", 0.043, 0.3908, 0.6514]], "relaxed_in": "r²SCAN+U (U = 3 eV on W)", "starting_structure": "a calculated one from the Alexandria database"}, "values": {"mean_charges_e": {"Na": 0.91, "In": 0.99, "W": 2.73, "F": -0.77}, "mean_basin_volumes_Å3": {"Na": 8.4, "In": 31.2, "W": 11.3, "F": 17.5}}, "ground_state": {"method": "r²SCAN+U", "program": "our DFT code", "energy_above_hull_meV_per_atom": 131, "magnetic_order": "ferromagnetic", "kind_of_order_is_decided_in_this_method": false}, "notes_on_the_results": {"notes": ["The basins leave out 5% of the cell, where the density is under 0.001 electrons per bohr³.", "The remaining notes are on the crystal's structure and ground state.", "The lowest calculated mixture of competing phases rests on the fitted energy of W, with which that metal's compounds are usually off by 0.1 eV for each of its atoms, and seldom by over 0.3. Alloys and other metal-rich compounds of W are left out in r²SCAN+U, and one of them might lower the mixture.", "The magnetic order is undecided, since the lowest states are too close to rank with confidence.", "The gap depends on the order: in r²SCAN+U and on the same k-points, another state, with opposed spins and no net moment, has a gap that is 0.19 eV wider."]}, "run_times": {"this_property": ["Our DFT code, r²SCAN+U single point with Bader charges (18 atoms, 150 k-points, spin-polarised): 32 s on 16 vCPUs (Intel Xeon)."]}}